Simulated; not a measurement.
{"formula": "Au2NbVS4", "space_group": "P-6m2", "property": "electric field gradients and quadrupole couplings", "method": {"name": "r²SCAN", "program": "dft", "known_error": "These runs use the DFT code's usual PAW data, as the ground state did."}, "notes": ["The gradients are for atoms at rest. Vzz is the tensor's principal value of largest size. A coupling is the size of eQVzz/h, for the isotope's tabulated quadrupole moment Q (Stone, IAEA, INDC(NDS)-0833, 2021). A site's number counts its element's sites in the structure's order.", "Spin–orbit coupling is left out, which can move the gradients at and beside Au. In our tests it moved some heavy elements' by next to nothing, and Bi's in Bi₂Se₃ by over half.", "The gradients are those of the magnetic state, whose order, uneven filling of the orbitals or slight distortion can give a site a gradient or an asymmetry that the structure's symmetry forbids. Where it makes a site's atoms differ, the largest is given. An NQR line leaves out the hyperfine field of that order, which would split it.", "The remaining notes are on the crystal's structure and ground state.", "r²SCAN can give a metal moments that are too large, or that the real one lacks, and can choose the wrong order."], "caution": "Some of these results are doubtful; see the notes after them.", "values": {"sites": {"Au": {"Vzz_1e21_V_per_m2": -40.4, "asymmetry": 0.01, "Vzz_axis": "along c (towards a neighbouring S)", "isotope": "197Au", "quadrupole_coupling_size_MHz": 535, "highest_NQR_line_MHz": 267}, "Nb": {"Vzz_1e21_V_per_m2": -5.8, "asymmetry": 0.07, "isotope": "93Nb", "quadrupole_coupling_size_MHz": 44.9, "highest_NQR_line_MHz": 7.48}, "V": {"Vzz_1e21_V_per_m2": -3.97, "asymmetry": 0.88, "isotope": "51V", "quadrupole_coupling_size_MHz": 5.0, "highest_NQR_line_MHz": 0.981}, "S1": {"Vzz_1e21_V_per_m2": 5.63, "asymmetry": 0.02, "isotope": "33S", "quadrupole_coupling_size_MHz": 9.44, "highest_NQR_line_MHz": 4.72}, "S2": {"Vzz_1e21_V_per_m2": 5.07, "asymmetry": 0.13, "isotope": "33S", "quadrupole_coupling_size_MHz": 8.5, "highest_NQR_line_MHz": 4.26}}}, "structure": {"cell": {"a": 3.319, "c": 15.202}, "sites": [["Au", "2g", 0, 0, 0.2549], ["Nb", "1c", "1/3", "2/3", 0], ["V", "1f", "2/3", "1/3", 0.5], ["S", "2g", 0, 0, 0.102], ["S", "2g", 0, 0, 0.4072]], "relaxed_in": "r²SCAN", "starting_structure": "a calculated one from the Open Quantum Materials Database"}, "ground_state": {"method": "r²SCAN", "program": "dft", "energy_above_hull_meV_per_atom": 3, "magnetic_order": "antiferromagnetic"}, "notes_on_the_results": {"notes": ["Among the atoms of Au, Vzz lies along 2 different directions.", "By Löwdin's projections in the DFT code, Au's d orbitals hold 9.68 electrons, and dxy + dx²−y² − (dxz + dyz)/2 − dz² is +0.24, with z along the axis of Vzz. These counts move charge from anions to cations, so they compare only between sites with like neighbours, and to about 0.03 electron. A positive imbalance makes Vzz more positive, but uneven p orbitals, which aren't counted, often outweigh it.", "The gradient at Au is less sure than the known error says. Those of linear gold(I) were 11 to 38% too small, and those of square-planar gold(III) up to 1.9 mm/s off, most of all where the measured one is near zero.", "At Nb, V, S1 and S2, a coarser mesh of k-points may change the gradient by up to a quarter, or by 0.04 × 10²¹ V/m² where it is small.", "Where the asymmetry is near 1, Vzz's sign and axis say little.", "The remaining notes are on the crystal's structure and ground state.", "In its magnetic order, a distortion strains the crystal by up to 0.3% and shifts atoms by up to 0.03 Å, which is averaged out in the structure that is given.", "The ground state's bands, in r²SCAN, touch or overlap only slightly, and that functional can close a real gap.", "The ground state leaves out spin–orbit coupling, which would change its few states at the Fermi level."]}, "run_times": {"this_property": ["r²SCAN single point with electric field gradients (16 atoms, 624 k-points, spin-polarised): 99 s on 16 vCPUs (Intel Xeon).", "r²SCAN single point with electric field gradients on a coarser k-mesh as a check (16 atoms, 336 k-points, spin-polarised): 4.0 min on 4 vCPUs (Intel Xeon).", "r²SCAN single point, 2 runs (16 atoms, 140 k-points, spin-polarised): 64 to 89 s each on 16 vCPUs (AMD EPYC).", "Together these used 83 vCPU-minutes."]}}